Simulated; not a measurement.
{"material": "amorphous Si₆₂Ca₂₉Zr₉ oxide", "nominal_atomic_percent": {"Ca": 10.7, "O": 63.1, "Si": 22.88, "Zr": 3.32}, "how_its_cells_were_made": "The learned potential PET-MAD-S 1.6 cooled 6 melts of about 100 atoms (starting temperature 3900 to 4100 K) at 86 to 90 K/ps, with its pressure corrected to DFT's, to 45% of their starting temperature, and then to 300 K in a few ps. VASP, in r²SCAN+rVV10 without spin, then relaxed each glass's atoms and volume at 0 K. Springs kept the hot anions from pairing. So fast a quench leaves more disorder than a real glass has, and the composition may really crystallise or unmix.", "cell": "Number 5 of 6. One cell's values scatter about the glass's.", "atoms_in_the_cell": {"Ca": 10, "O": 64, "Si": 23, "Zr": 4}, "structure": {"method": "A learned potential's quench, last relaxed in r²SCAN+rVV10 by our DFT code.", "cubic_cell_side_angstrom": 11.16, "positions_angstrom": {"Ca": [[11.03, 2.31, 4.2], [10.24, 3.92, 9.48], [4.78, 0.68, 10.04], [1.64, 10.25, 3.95], [7.25, 4.85, 10.07], [11.13, 7.38, 5.75], [5.05, 6.58, 2.25], [4.72, 3.91, 6.97], [1.2, 2.01, 1.0], [7.96, 7.15, 7.8]], "O": [[8.52, 3.85, 2.84], [3.8, 1.73, 0.82], [8.87, 6.11, 5.65], [11.13, 7.18, 0.67], [5.37, 1.9, 5.76], [3.21, 0.49, 6.15], [0.14, 1.93, 10.05], [1.46, 8.17, 9.67], [4.93, 10.76, 2.04], [10.49, 10.84, 8.66], [7.92, 1.31, 1.33], [3.36, 5.37, 8.33], [1.51, 0.84, 8.06], [1.37, 5.78, 10.2], [3.55, 9.73, 10.29], [1.69, 2.73, 6.19], [7.12, 5.94, 3.26], [7.99, 3.58, 5.47], [4.97, 5.27, 10.32], [10.13, 8.33, 7.45], [9.51, 8.64, 4.56], [8.83, 7.87, 2.33], [4.52, 1.79, 8.12], [2.22, 0.24, 2.17], [8.56, 5.61, 0.89], [4.02, 3.86, 4.77], [5.66, 10.41, 4.62], [5.92, 9.77, 9.93], [9.12, 10.49, 2.69], [2.8, 3.61, 10.28], [1.87, 8.34, 5.2], [5.91, 5.61, 7.9], [6.96, 8.46, 5.99], [8.24, 9.55, 8.71], [10.11, 6.22, 9.72], [6.04, 2.47, 10.84], [5.52, 10.67, 7.12], [1.27, 10.79, 10.46], [10.54, 1.46, 2.16], [8.62, 4.69, 7.88], [1.33, 3.47, 3.06], [3.7, 9.06, 3.56], [1.54, 6.62, 2.74], [0.69, 0.52, 5.4], [10.47, 3.89, 6.16], [1.41, 5.31, 5.6], [8.13, 9.45, 0.23], [3.82, 6.55, 4.31], [2.01, 8.73, 0.99], [10.28, 8.61, 10.06], [4.37, 8.53, 6.03], [1.06, 4.27, 8.16], [8.62, 1.55, 3.89], [8.54, 3.03, 10.5], [7.48, 0.56, 10.03], [3.67, 4.69, 1.97], [4.59, 7.65, 9.1], [6.24, 8.45, 3.16], [4.96, 7.96, 0.61], [0.14, 8.91, 2.67], [3.98, 1.55, 3.48], [6.25, 2.86, 3.58], [7.47, 7.08, 9.98], [6.28, 4.55, 1.3]], "Si": [[7.65, 4.98, 2.03], [9.07, 0.91, 2.39], [1.71, 1.09, 6.48], [4.86, 2.56, 4.34], [5.68, 9.48, 5.98], [4.82, 8.64, 10.38], [4.66, 0.87, 6.82], [0.51, 0.57, 9.32], [0.98, 7.76, 1.79], [4.76, 6.07, 8.93], [2.01, 9.35, 10.64], [8.94, 4.6, 6.33], [3.73, 0.74, 2.1], [2.19, 4.74, 9.31], [5.2, 9.68, 3.23], [7.57, 1.89, 10.99], [7.8, 2.95, 3.99], [0.27, 7.08, 10.16], [7.51, 10.09, 10.08], [3.39, 8.0, 4.84], [9.71, 9.05, 3.0], [0.92, 4.11, 6.54], [9.88, 9.34, 8.65]], "Zr": [[7.77, 7.53, 4.27], [4.5, 3.74, 0.45], [2.46, 4.94, 3.61], [8.83, 7.51, 0.1]]}}, "density": {"method": "The volume that VASP's r²SCAN+rVV10 gave after the learned potential's quench.", "known_error": "It was 4% from the measured density (root mean square) in 45 oxide glasses and dense films.", "g_per_cm3": 2.91}, "thermal_conductivity": {"method": "Calculated by the harmonic theory of Allen and Feldman, in r²SCAN+rVV10 without spin, by our plane-wave PAW DFT code. That relaxed the cell's atoms again at its volume, to 0.003 eV/Å, and found its force constants by perturbation theory, at 500 eV and Γ. They were interpolated to 4×4×4 wavevectors, with the long-ranged forces of the Born charges. A mode's diffusivity sums its couplings to the others by the heat flux, and we gave that sum's delta function a Gaussian's standard deviation of 1.3 meV, which is four spacings of the lower half of the modes. The modes have Bose–Einstein statistics, and the structure is frozen at every temperature. Anharmonicity, the long free paths of sound waves, any electrons' heat and a film's interfaces are left out.", "known_error": "It usually reads low, and it failed its check on films. For about 55 bulk oxide glasses at room temperature, it gave a median 0.8 of the measured value, and 0.65 to 1.1 for eight in ten. About a quarter of those were measured as diffusivities, which we multiplied by our own heat capacities. For 19 oxide and nitride films the median was 0.8 too, but that range was 0.5 to 1.6, and it predicted the changes between one laboratory's films no better than assuming none. In–Zn and In–Ga–Zn oxides read 0.45 to 0.75, and no oxide of Hf or Zr could be checked. Other temperatures are nearly unchecked, and the cold values can be much lower still, as Si₃N₄'s was at 100 K.", "at_300_k_w_per_m_k": 0.812, "along_x_y_and_z_at_300_k_w_per_m_k": [0.846, 0.9, 0.69], "by_temperature_w_per_m_k": {"100 K": 0.43, "150 K": 0.584, "200 K": 0.686, "250 K": 0.758, "300 K": 0.812, "400 K": 0.884, "500 K": 0.929, "600 K": 0.959}}, "dielectric_response": {"method": "Perturbation theory in r²SCAN+rVV10 by our DFT code, on a shifted 2×2×2 mesh, with the ions' part from the harmonic modes at Γ. One soft mode can dominate that part in a cell.", "known_error": "These weren't themselves checked against measurements. In 356 oxide cells both constants were a median 2% above those of a method in VASP, whose static constant erred by about 25% against measured oxides. That one was 1.6 to 1.8 times too high for five of nine films with much La or Zr, and only 0.4 to 0.6 of the four highest measured constants, those of Nb₂O₅, SrTa₂O₆, LaLuO₃ and a bismuth borate.", "electronic_dielectric_constant": 2.68, "static_dielectric_constant": 7.2, "mean_born_charges_e": {"Ca": 2.36, "O": -1.81, "Si": 3.22, "Zr": 4.57}}, "run_times": ["r²SCAN+rVV10 relaxation, perturbation theory with a field and Allen–Feldman sums in our DFT code (101 atoms): 435 s on 16 vCPUs (AMD EPYC)."]}